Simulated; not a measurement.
{"formula": "YAgOS", "space_group": "Pcca", "property": "electric field gradients and quadrupole couplings", "method": {"name": "r²SCAN", "program": "dft", "known_error": "In our tests on 74 crystals, 83 quadrupole couplings of various elements lay typically 10% from the measured ones, and within 25% four times in five, though small ones can be far off."}, "notes": ["The gradients are for atoms at rest. Vzz is the tensor's principal value of largest size. A coupling is the size of eQVzz/h, for the isotope's tabulated quadrupole moment Q (Stone, IAEA, INDC(NDS)-0833, 2021).", "The remaining notes are on the crystal's structure and ground state.", "r²SCAN puts Cu's and Ag's filled d levels too high, so such a compound's gap is typically 0.6 to 1.1 eV too narrow, and can close."], "caution": "Some of these results are doubtful; see the notes after them.", "values": {"sites": {"Ag": {"Vzz_1e21_V_per_m2": -12.7, "asymmetry": 0.55}, "Y": {"Vzz_1e21_V_per_m2": 7.9, "asymmetry": 0.09}, "O": {"Vzz_1e21_V_per_m2": 0.92, "asymmetry": 0.87, "Vzz_axis": "at 63° to its shortest bond (to Y)", "isotope": "17O", "quadrupole_coupling_size_MHz": 0.568, "highest_NQR_line_MHz": 0.154}, "S": {"Vzz_1e21_V_per_m2": 6.6, "asymmetry": 0.76, "isotope": "33S", "quadrupole_coupling_size_MHz": 11.1, "highest_NQR_line_MHz": 6.05}}}, "structure": {"cell": {"a": 5.407, "b": 9.302, "c": 5.518}, "sites": [["Ag", "4d", 0.25, 0, 0.1328], ["Y", "4c", 0, 0.3796, 0.25], ["O", "4e", 0.25, 0.5, 0.001], ["S", "4c", 0, 0.787, 0.25]], "relaxed_in": "r²SCAN", "starting_structure": "a calculated one from the Open Quantum Materials Database"}, "ground_state": {"method": "r²SCAN", "program": "dft", "energy_above_hull_meV_per_atom": 52, "magnetic_order": "none"}, "notes_on_the_results": {"notes": ["By Löwdin's projections, O's p orbital along the axis of Vzz holds 1.67 electrons, and the two across it 1.66 each on average. These counts move charge from anions to cations, so they compare only between sites with like neighbours, and to about 0.03 electron. In our tests an imbalance of under 0.2 electron followed the gradient poorly.", "Where the asymmetry is near 1, Vzz's sign and axis say little.", "The remaining notes are on the crystal's structure and ground state.", "The crystal's relaxation began in space group Pba2 with 16 atoms in the primitive cell, and ended within 0.03 Å of the higher symmetry of space group Pcca."]}, "run_times": {"this_property": ["r²SCAN single point with electric field gradients (16 atoms, 150 k-points): 30 s on 4 vCPUs (Intel Xeon).", "r²SCAN single point (16 atoms, 150 k-points): 39 s on 4 vCPUs (Intel Xeon).", "Together these used 4.6 vCPU-minutes."]}}